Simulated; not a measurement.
{"formula": "K2Ni2(SO4)3", "space_group": "P2_13", "property": "effective masses", "method": {"name": "r²SCAN+U without spin–orbit coupling or phonons, as the bare bands' conductivity masses, averaged over each edge's carriers at 300 K", "program": "The DFT code and BoltzTraP2 26.3.1"}, "notes": ["The distance to the next band is the least at one k-point, among the states within 0.1 eV of the edge.", "The masses are averaged over magnetic domains.", "The moments are held in their order, which a real crystal may have lost at 300 K. Another order, even of nearly the same energy, can halve or double a heavy mass.", "Values are capped at 50 mₑ. A heavier mass is only rough, and the interpolation's noise can make it far too light.", "These masses can depend strongly on the U, and with the same U two codes differed by a quarter in one of our tests. Real carriers in such a crystal may hop as small polarons, which are left out.", "The remaining notes are on the crystal's structure and ground state.", "In our tests on oxides of divalent Mn or Ni, the gap in r²SCAN with a U was mostly too narrow, by up to 1.8 eV.", "r²SCAN+U can choose the wrong magnetic order, or give one to a crystal that really has none."], "caution": "Some of these results are doubtful; see the notes after them.", "structure": {"cell": {"a": 9.853}, "sites": [["K", "4a", 0.0499, 0.0499, 0.0499], ["K", "4a", 0.8151, 0.8151, 0.8151], ["Ni", "4a", 0.3358, 0.3358, 0.3358], ["Ni", "4a", 0.5938, 0.5938, 0.5938], ["S", "12b", 0.0207, 0.2175, 0.3774], ["O", "12b", 0.0049, 0.5547, 0.7562], ["O", "12b", -0.0003, 0.0757, 0.3308], ["O", "12b", 0.0357, 0.8101, 0.2256], ["O", "12b", 0.096, 0.8349, 0.7422]], "relaxed_in": "r²SCAN+U (U = 2.4 eV on Ni)", "starting_structure": "a measured one from the Crystallography Open Database"}, "values": {"electron_mass_mₑ": "over 50", "electron_density_of_states_mass_mₑ": 18, "effective_density_of_conduction_states_at_300_K_per_cm3": 1.8e+21, "conduction_bottom_at": "M", "distance_to_the_next_conduction_band_of_its_spin_eV": 0.0, "hole_mass_mₑ": 19, "hole_density_of_states_mass_mₑ": 12, "effective_density_of_valence_states_at_300_K_per_cm3": 1e+21, "valence_top_at": "M", "distance_to_the_next_valence_band_of_its_spin_eV": 0.0}, "ground_state": {"method": "r²SCAN+U", "program": "dft", "energy_above_hull_meV_per_atom": 0, "magnetic_order": "antiferromagnetic", "kind_of_order_is_decided_in_this_method": false}, "notes_on_the_results": {"notes": ["Electrons, whose edge lies at M: 86 mₑ in all directions. Their density-of-states mass, with all bands and valleys, is 17.5 mₑ. At the edge's own wavevector, the next band of its spin lies 0.04 eV higher. Among the states within 0.1 eV of the edge, that vertical distance falls to zero.", "The remaining notes are on the crystal's structure and ground state.", "The magnetic order is undecided, since the lowest states are too close to rank with confidence."], "on_the_method": {"known_error": "We have no test on magnets or on bands as narrow as its electrons' and holes', whose masses depend strongly on the functional and the U, and whose real carriers often hop as small polarons."}}, "run_times": {"this_property": ["r²SCAN+U single point with band energies, 8 runs (76 atoms, 54 k-points, spin-polarised): from 83 s (bands at 1 k-point) to 16 min (bands at 124 k-points) on 16 vCPUs, summing to 60 min.", "BoltzTraP2, band interpolation and Boltzmann transport (76 atoms, 64 bands, 129 irreducible k-points): 7 s on 4 vCPUs (AMD EPYC).", "Together these used 16 vCPU-hours."]}}